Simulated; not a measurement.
{"formula": "MgO", "space_group": "Fm-3m", "property": "point defect", "of": {"defect": "Ga on Mg's site"}, "method": {"name": "r²SCAN supercell at one k-point, searched from several starting structures in PBEsol, corrected for its size, and set against HSE06's band edges, with the energies of the states that are stable or nearly so from a larger supercell of 160 atoms", "program": "VASP 6.6.1, with our DFT code for the band edges and the permittivity, and pydefect 0.10.1 for the correction", "known_error": "Twenty donors' levels were 0.15 eV from measured ones on average, but the seven deeper than 0.1 eV were 0.4 off and the worst 1.4; formation energies were 0.5 eV off for Schottky and Frenkel pairs, nearly all in halides, and a like calculation of neutral oxygen vacancies was 0.8 eV off; those tests had no larger supercell."}, "notes": ["Charges from +1 to −1 were calculated, in a supercell of 78 atoms whose images lie 9.9 Å apart. There, at one mean-value k-point, away from Γ, VASP relaxed ten defect structures with PBEsol, and then, with r²SCAN, the best at each charge that the defect held. A relaxation stops, often at its first step in the second functional, once it is predicted to gain under 4 meV more in the first or 8 meV in the second, and that gain is counted. One that runs out of steps may have up to 50 meV left. The size correction (after Kumagai and Oba) uses a static permittivity of 9.8.", "The remaining notes are on the crystal's structure and ground state.", "The gap in r²SCAN is typically 20 to 30% too narrow, by our tests."], "caution": "Some of these results are doubtful; see the notes after them.", "values": {"host_band_gap_eV": 6.54, "stable_charges": [1, 0], "further_charges_may_be_stable": true, "transition_levels": [{"charges": "+1/0", "above_valence_band_eV": null, "below_conduction_band_eV": null}], "formation_energy_with_fermi_level_at_valence_band_top_eV": {"+1": -3.03, "0": null, "-1": 8.35}, "formation_energy_with_fermi_level_in_mid_gap_eV": 0.24, "growth_for_these_energies": {"favours_the_defect": "most", "chemical_potentials_from_elements_at_0_K_eV": {"Ga": 0.0, "Mg": -2.35}, "in_equilibrium_with": ["elemental Ga", "solid MgGa₂O₄ from OQMD"]}, "unpaired_electrons": {"+1": 0, "0": 1}}, "structure": {"cell": {"a": 4.204}, "sites": [["Mg", "4a", 0, 0, 0], ["O", "4b", 0.5, 0.5, 0.5]], "relaxed_in": "r²SCAN", "starting_structure": "a measured one from the Crystallography Open Database"}, "ground_state": {"method": "r²SCAN", "program": "our DFT code", "energy_above_hull_meV_per_atom": 0, "magnetic_order": "none"}, "notes_on_the_results": {"notes": ["Aligned by the mean electrostatic potential, HSE06's valence-band top lies 0.84 eV below r²SCAN's, and its conduction-band bottom 0.04 eV above r²SCAN's, whose gap is 5.66 eV with the supercell's settings. Unless it is said below, a deep level stays put while those edges move, so its depth changes by that edge's shift.", "With r²SCAN, VASP also relaxed the states that are stable or nearly so in a larger supercell, of 160 atoms whose images lie 12.6 Å apart, and corrected them likewise. That changed their energies by −0.02 eV at +1, +0.01 eV at 0 with the electron trapped and −0.02 eV at −1. The results include those changes, while the structures, the relaxation that follows a capture and any other state's energy are the first cell's. Counting from the valence-band top, the first cell alone gave (+1/0) at 4.80 eV. Not all of that is settled.", "It isn't known whether the defect can turn negative.", "At a charge of +1, it has 6 O at 2.04 Å, where Mg had 6 O at 2.10 Å. At a charge of 0 the defect has the localised electron. 45% of its orbital is on one Ga, with 47% in all on six O nearby. The Ga's 6 bonds to O, of 2.04 Å, lengthen by 0.15 Å.", "The following capture's numbers are only for information, and aren't settled, since the energy of one of its two charges isn't. At a charge of 0 the defect can capture a hole from the valence-band top, which frees 4.83 eV. The atoms then move, by 1.5 amu^½ Å in mass-weighted distance, and give 1.82 eV to phonons, so the emission peaks at 3.01 eV. Of that relaxation, 0.51 eV is the correction for the cell's size, mostly for the ions' polarisation beyond it. The motion and its forces are only those within the cell. By the forces that set off that motion, the phonons' mean energy is 68 meV, and so the Huang–Rhys factor is 27. That makes the band 0.83 eV wide at half its height in the cold, and 0.89 eV at 300 K. The two states' parabolas cross 1.2 eV up, which is the classical barrier to capture without light. Any error in HSE06's gap passes into these energies.", "At a charge of 0 the electron is loosely trapped. In our tests such ones came out up to 1.1 eV deeper than in HSE06, so that charge's energy and levels aren't settled.", "These numbers aren't settled, and are only for information. With the Fermi level at the valence-band top, the formation energy came out at 1.79 eV at a charge of 0. A localised carrier's energy is from an orbital of the distorted cell without it, and moves with its band edge from r²SCAN to HSE06. Counted from the valence-band top, the runs put the level (+1/0) at 4.83 eV.", "O₂ is taken as no richer than at 1000 K and 1 bar, and all else is at 0 K. With the Fermi level less than 3.03 eV above the valence-band top its energy is below zero, so it would form until it had pushed the Fermi level back.", "Only the nearest neighbours are listed, so longer bonds may be left out. HSE06 often makes so wide a gap too narrow, by a few tenths of an eV or, in the widest, by over 2 eV, so levels may lie further from one edge or both than is given, and one just inside the true gap may be missed. The edges' error also passes into the formation energies of charged states, and of those with a shallow or localised carrier.", "The functionals r²SCAN, HSE06 and DD-RSH-CAM agree that this defect can turn positive (a donor level), but not on whether it can also turn negative (an acceptor level): in r²SCAN it is stable at a charge of +1 and 0; in HSE06 and DD-RSH-CAM at +1 and −1. A level counts here however deep it is, and needn't dope the crystal. Further charges may be stable in each. The one level that can be compared is (+1/−1): HSE06 and DD-RSH-CAM put it 87% and 85% of the way up their gaps, and differ by 2% of the gap. Levels that aren't settled in r²SCAN are left out of this comparison, and the functionals may differ more on those. These results aren't independent: each hybrid starts from r²SCAN's structures and spins and tries no other charge, and r²SCAN takes HSE06's band edges.", "Across a series of dopants on Mg's site in this crystal, r²SCAN and HSE06 mostly agree on the trend of the levels that both give as values. Among 6 dopants, 26 pairs of those levels have the same charges and lie at least 5% of the gap apart in some functional, and both put 25 of these pairs in the same order. That leaves out any level that one of them doesn't settle, on which they may agree less. On whether a dopant can turn positive, negative, both or neither anywhere in the gap, they agree for 7 of the 9 whose stable charges both give. DD-RSH-CAM has too few of those levels to be compared.", "The remaining notes are on the crystal's structure and ground state.", "Learned potentials relaxed some other structures of this formula and put them higher, and DFT didn't calculate them, so one may still be lower."]}, "run_times": {"this_property": ["Our DFT code, r²SCAN single point (2 atoms, 8×8×8 k-mesh): 4 s on 4 vCPUs (Intel Xeon).", "Our DFT code, HSE06 single point (2 atoms, 7×7×7 k-mesh): 2 s on 16 vCPUs (Intel Xeon).", "Our DFT code, r²SCAN single point with band energies (2 atoms, 10×10×10 k-mesh, bands at 4 k-points): 6 s on 4 vCPUs (Intel Xeon).", "Our DFT code, r²SCAN DFPT Γ-point phonons, permittivity and Born charges with their ground state (2 atoms, 8×8×8 k-mesh, further k-points of its own for the field's response): 7 s on 4 vCPUs (Intel Xeon).", "pydefect, finite-size charge corrections, 16 runs: 2 to 4 s each on 4 vCPUs (AMD EPYC), summing to 51 s.", "Its runs, timed or not, include those on the perfect crystal, and any on an element, but not those behind its hull of competing phases."]}}